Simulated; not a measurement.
{"formula": "Er2B2O5Cl2", "space_group": "Pbam", "property": "electric field gradients and quadrupole couplings", "method": {"name": "r²SCAN", "program": "our DFT code", "known_error": "In our tests on 74 crystals, 83 quadrupole couplings of various elements lay typically 10% from the measured ones, and within 25% four times in five, though small ones can be far off."}, "notes": ["The gradients are for atoms at rest. Vzz is the tensor's principal value of largest size. A coupling is the size of eQVzz/h, for the isotope's tabulated quadrupole moment Q (Stone, IAEA, INDC(NDS)-0833, 2021). A site's number counts its element's sites in the structure's order.", "Any hyperfine field from the 4f moments of Er is left out.", "The remaining notes are on the crystal's structure and ground state.", "Er is calculated as trivalent, with its 4f electrons held in the core, so their moment and levels are left out. Its PAW file is pslibrary's, regenerated with an added f projector that was set by agreement with VASP.", "The gap in r²SCAN is usually too narrow, but the 4f levels that are left out, above all Pr's and Tb's, can really lie inside a wide gap, and make the real one narrower still."], "caution": "Some of these results are doubtful; see the notes after them.", "structure": {"cell": {"a": 9.99, "b": 14.765, "c": 5.257}, "sites": [["Er", "4g", 0.0299, 0.1211, 0], ["Er", "4g", 0.07, 0.6087, 0], ["B", "4g", 0.1972, 0.2669, 0], ["B", "4g", 0.2446, 0.9342, 0], ["O", "4g", 0.0617, 0.2757, 0], ["O", "4g", 0.128, 0.4634, 0], ["O", "4g", 0.1335, 0.9876, 0], ["O", "4g", 0.2125, 0.84, 0], ["O", "4g", 0.2425, 0.1803, 0], ["Cl", "4h", 0.0097, 0.1309, 0.5], ["Cl", "4h", 0.0859, 0.6108, 0.5]], "relaxed_in": "r²SCAN", "starting_structure": "a measured one from the Crystallography Open Database"}, "values": {"sites": {"Er1": {"Vzz_1e21_V_per_m2": null}, "Er2": {"Vzz_1e21_V_per_m2": null}, "B1": {"Vzz_1e21_V_per_m2": 2.56, "asymmetry": 0.31, "isotope": "11B", "quadrupole_coupling_size_MHz": 2.51, "highest_NQR_line_MHz": 1.28}, "B2": {"Vzz_1e21_V_per_m2": 2.54, "asymmetry": 0.47, "isotope": "11B", "quadrupole_coupling_size_MHz": 2.49, "highest_NQR_line_MHz": 1.29}, "O1": {"Vzz_1e21_V_per_m2": 4.9, "asymmetry": 0.72, "isotope": "17O", "quadrupole_coupling_size_MHz": 3.03, "highest_NQR_line_MHz": 0.84}, "O2": {"Vzz_1e21_V_per_m2": 5.58, "asymmetry": 0.96, "isotope": "17O", "quadrupole_coupling_size_MHz": 3.45, "highest_NQR_line_MHz": 0.92}, "O3": {"Vzz_1e21_V_per_m2": 5.21, "asymmetry": 0.81, "isotope": "17O", "quadrupole_coupling_size_MHz": 3.22, "highest_NQR_line_MHz": 0.879}, "O4": {"Vzz_1e21_V_per_m2": 8.18, "asymmetry": 0.06, "isotope": "17O", "quadrupole_coupling_size_MHz": 5.06, "highest_NQR_line_MHz": 1.52}, "O5": {"Vzz_1e21_V_per_m2": 4.77, "asymmetry": 0.73, "isotope": "17O", "quadrupole_coupling_size_MHz": 2.96, "highest_NQR_line_MHz": 0.817}, "Cl1": {"Vzz_1e21_V_per_m2": 8.29, "asymmetry": 0.18, "Vzz_axis": "along c (towards a neighbouring Er)", "isotope": "35Cl", "quadrupole_coupling_size_MHz": 16.4, "highest_NQR_line_MHz": 8.23}, "Cl2": {"Vzz_1e21_V_per_m2": 7.72, "asymmetry": 0.17, "Vzz_axis": "along c (towards a neighbouring Er)", "isotope": "35Cl", "quadrupole_coupling_size_MHz": 15.2, "highest_NQR_line_MHz": 7.66}}}, "ground_state": {"method": "r²SCAN", "program": "our DFT code", "energy_above_hull_meV_per_atom": 6, "magnetic_order_without_4f_moments": "none"}, "notes_on_the_results": {"notes": ["In 10²¹ V/m², Vzz comes out as −22.7 (asymmetry 0.85) at Er1 and +28.7 (asymmetry 0.20) at Er2. That isn't given as a value, since the 4f electrons are frozen as a round shell, which leaves out their own gradient.", "By Löwdin's projections, Cl1's p orbital along the axis of Vzz holds 1.73 electrons, and the two across it 1.89 each on average; Cl2's p orbital along the axis of Vzz holds 1.74 electrons, and the two across it 1.89 each on average. These counts move charge from anions to cations, so they compare only between sites with like neighbours, and to about 0.03 electron. In our tests an imbalance of under 0.2 electron followed the gradient poorly.", "Where the asymmetry is near 1, Vzz's sign and axis say little."]}, "run_times": {"this_property": ["Our DFT code, r²SCAN single point with electric field gradients (44 atoms, 48 k-points): 25 s on 16 vCPUs (AMD EPYC).", "Our DFT code, r²SCAN single point (44 atoms, 48 k-points): 33 s on 16 vCPUs (AMD EPYC).", "Together these used 15 vCPU-minutes."]}}